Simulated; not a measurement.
{"formula": "Ta2NbP", "space_group": "Cmcm", "property": "relaxed structure and formation energy", "method": {"name": "r²SCAN", "program": "dft", "known_error": "On compounds other than oxides and halides in our tests, it missed measured formation enthalpies by 0.06 eV per atom and volumes by 1.6% on average. Its competing phases and elements may have used any of our builds. Put on one zero, their energies agreed within 0.13 meV per atom in nine of ten, but about one magnetic run in fifty ended in another state."}, "notes": ["A learned potential took the relaxation's first steps, and DFT finished it. No distortion of lower symmetry was looked for, except any that an order of spins or orbitals brings, so the crystal may be unstable against one.", "The values with spin–orbit coupling rest on a further run, with no atom moved. All the others leave it out.", "The hull is built from a list of measured and predicted phases of these elements, in the same method. Most of those were relaxed by a learned potential and then loosely by DFT, which in a few left the potential's cell as it was.", "In our tests the cohesive energies of 22 transition metals missed by 0.4 eV per atom on average, and a compound carries its elements' errors in proportion.", "The states at the Fermi level are averaged over about 0.1 eV.", "The formation energy is relative to bcc Ta, bcc Nb and black P (measured enthalpies usually start from red P or else from white P, which lies higher).", "Our list of phases has no other structure of this formula, so none was compared."], "structure": {"cell": {"a": 3.429, "b": 9.646, "c": 7.94}, "sites": [["Ta", "8f", 0, 0.1431, 0.0544], ["Nb", "4c", 0, 0.4549, 0.25], ["P", "4c", 0, 0.7449, 0.25]], "relaxed_in": "r²SCAN", "before_relaxation": {"source": "a calculated one from the Alexandria database", "space_group": "Cmcm", "cell": {"a": 3.435, "b": 9.679, "c": 8.007}, "sites": [["Ta", "8f", 0, 0.1427, 0.0546], ["Nb", "4c", 0, 0.4529, 0.25], ["P", "4c", 0, 0.7451, 0.25]]}}, "values": {"formation_energy_eV_per_atom": -0.675, "energy_above_hull_meV_per_atom": 13, "cohesive_energy_eV_per_atom": 7.11, "band_gap_eV": 0.0, "states_at_fermi_level_per_eV_per_atom": 0.41, "unenhanced_sommerfeld_coefficient_mJ_per_K2_per_mol_of_atoms": 0.97, "density_g_per_cm3": 12.29, "volume_Å3_per_atom": 16.41, "magnetic_order": "none", "formation_energy_with_spin_orbit_eV_per_atom": -0.682, "band_gap_with_spin_orbit_eV": 0.0, "states_at_fermi_level_with_spin_orbit_per_eV_per_atom": 0.4, "dimensions_of_bonding": 3, "is_polar": false, "nearest_neighbours_Å": {"Ta–P": 2.51, "Nb–P": 2.65}, "neighbours": {"Ta": "3 P (2 at 2.51 and 1 at 2.65 Å), 6 Ta at 2.82 to 3.43 Å and 5 Nb (2 at 2.94, 2 at 3.11 and 1 at 3.39 Å)", "Nb": "3 P (2 at 2.65 and 1 at 2.80 Å), 10 Ta (4 at 2.94, 4 at 3.11 and 2 at 3.39 Å) and 2 Nb at 3.43 Å", "P": "6 Ta (4 at 2.51 and 2 at 2.65 Å) and 3 Nb (2 at 2.65 and 1 at 2.80 Å)"}, "lowest_mixture_of_other_formulas": [{"formula": "Ta3P", "space_group": "P4_2/nbc", "share_of_atoms": 0.667, "formation_energy_eV_per_atom": -0.669, "structure_is_from": "the Materials Project"}, {"formula": "Nb3P", "space_group": "P4_2/n", "share_of_atoms": 0.333, "formation_energy_eV_per_atom": -0.727, "structure_is_from": "the Materials Project"}], "energy_above_that_mixture_meV_per_atom": 13}, "notes_on_the_results": {"notes": ["Through its 3 P, Ta shares edges with 3 Ta and 1 Nb, and corners with 9 Ta (Ta–P–Ta 86 to 136°) and 7 Nb. Through its 3 P, Nb shares edges with 2 Ta, and corners with 14 Ta and 6 Nb (Nb–P–Nb 80 to 140°).", "No lower state came from starting with parallel or opposed spins."]}, "run_times": {"relaxation_and_ground_state": ["The learned potential PET-MAD, first guess at the structure, which DFT may not use (8 atoms): 16 s on 4 vCPUs (AMD EPYC).", "r²SCAN single point, 8 runs (8 atoms): from 7 s (80 k-points, spin-polarised) to 25 s (240 k-points, spin-polarised, light settings) on 4 vCPUs (Intel Xeon), summing to 1.7 min.", "r²SCAN single point, 4 runs (16 atoms, spin-polarised, light settings): from 10 s (120 k-points) to 52 s (144 k-points) on 16 vCPUs (Intel Xeon), summing to 1.7 min.", "r²SCAN relaxation, 2 runs (8 atoms): 23 s (288 k-points, 8 steps) and 23 s (750 k-points, 6 steps) on 16 vCPUs (Intel Xeon).", "r²SCAN single point with band energies (8 atoms, 400 k-points, bands at 292 k-points): 8 s on 16 vCPUs (Intel Xeon).", "r²SCAN single point with density of states (8 atoms, 144 k-points, 1,152-point k-mesh for the density of states): 11 s on 4 vCPUs (Intel Xeon).", "r²SCAN+SOC single point with density of states (8 atoms, 144 k-points, 1,152-point k-mesh for the density of states): 47 s on 16 vCPUs (Intel Xeon).", "Together these used 63 vCPU-minutes."]}}